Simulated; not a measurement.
{"formula": "Ba6Y2Al4O15", "space_group": "P2/c", "property": "effective masses", "method": {"name": "r²SCAN without spin–orbit coupling or phonons, as the bare bands' conductivity masses, averaged over each edge's carriers at 300 K", "program": "The DFT code and BoltzTraP2 26.3.1", "known_error": "We have no test on bands as narrow as its holes', whose masses depend strongly on the functional, and whose real carriers often hop as small polarons, while in our tests the electrons' masses of 12 semiconductors were 8% off HSE06's."}, "notes": ["A carrier's mass is the harmonic mean over directions.", "The distance to the next band is the least at one k-point, among the states within 0.1 eV of the edge.", "Coordinates of k are in the reciprocal axes of the conventional cell.", "The remaining notes are on the crystal's structure and ground state.", "The gap in r²SCAN is typically 20 to 30% too narrow, by our tests."], "values": {"electron_mass_mₑ": 0.68, "electron_masses_by_direction_mₑ": {"along a": 0.46, "along b": 0.77, "along c": 1.1}, "electron_density_of_states_mass_mₑ": 0.68, "effective_density_of_conduction_states_at_300_K_per_cm3": 1.4e+19, "conduction_bottom_at": "Γ", "distance_to_the_next_conduction_band_eV": 0.01, "hole_mass_mₑ": 4.7, "hole_masses_by_direction_mₑ": {"at 3° from c": 2.8, "at 3° from the normal to the bc plane": 4.5, "along b": 18}, "hole_density_of_states_mass_mₑ": 5.4, "effective_density_of_valence_states_at_300_K_per_cm3": 3.2e+20, "valence_top_at": "near k = (0, 0.17, 0)", "distance_to_the_next_valence_band_eV": 0.0}, "structure": {"cell": {"a": 7.841, "b": 5.906, "c": 18.361, "beta": 91.6}, "sites": [["Ba", "2e", 0, 0.2281, 0.25], ["Ba", "2f", 0.5, 0.1796, 0.25], ["Ba", "4g", 0.0295, 0.2482, 0.5902], ["Ba", "4g", 0.4983, 0.2551, 0.5822], ["Y", "4g", 0.2469, 0.2491, 0.4107], ["Al", "4g", 0.2215, 0.2668, 0.7679], ["Al", "4g", 0.2471, 0.2475, 0.0562], ["O", "2e", 0, 0.7107, 0.25], ["O", "4g", 0.0567, 0.262, 0.1068], ["O", "4g", 0.2344, -0.0014, 0.0019], ["O", "4g", 0.2356, 0.4832, 0.9953], ["O", "4g", 0.2452, 0.0454, 0.833], ["O", "4g", 0.2711, 0.4764, 0.312], ["O", "4g", 0.3098, 0.1811, 0.6872], ["O", "4g", 0.4602, 0.2531, 0.092]], "relaxed_in": "r²SCAN", "starting_structure": "a calculated one from the Materials Project"}, "ground_state": {"method": "r²SCAN", "program": "dft", "energy_above_hull_meV_per_atom": 0, "magnetic_order": "none"}, "notes_on_the_results": {"notes": ["The valence band comes within 0.02 eV of its top at Γ too."]}, "run_times": {"this_property": ["r²SCAN single point with band energies, 7 runs (54 atoms, 12 k-points): from 14 s (bands at 1 k-point) to 3.0 min (bands at 320 k-points) on 16 vCPUs, summing to 11 min.", "BoltzTraP2, band interpolation and Boltzmann transport (54 atoms, 20 bands, 402 irreducible k-points): 12 s on 4 vCPUs (AMD EPYC).", "Together these used 2.8 vCPU-hours."]}}